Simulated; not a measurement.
{"fragment": "Al(N(CH3)2)2(MeCp)", "formula": "AlC10H19N2", "abbreviations": {"MeCp": "methylcyclopentadienyl, C6H7"}, "face": "D0₂₃-ZrAl₃(110)", "about": "Part of a network of reactions for the thermal atomic layer deposition of ZrAl3 on itself. The slab was cut from the crystal at rev-vdW-DF2's lattice (a = 4.007, c = 17.296 Å), and is 8.6 Å thick, with its lowest 57% of atoms held and Al outermost. In rev-vdW-DF2 it had the lowest surface energy of 26 endings of 5 low-index faces that aren't polar, each in its smallest cell, at chemical potentials midway between those of the film's equilibria with its two neighbouring solids. In rev-vdW-DF2's tests of this slab with Cl, CO and an adatom, a finer k-mesh than the energies' moved an energy of adsorption by up to 0.03 eV (1.9%), a wider cell (where the site was the same) by 0.01 eV (0.7%), and more held layers by 0.05 eV (3.6%), where the percentages are of those energies' mean size. The film is taken to be this form of the crystal, though it may grow in another, or be amorphous.", "method": "Plane-wave PAW DFT. rev-vdW-DF2 made the structures and vibrations, from starts that learned potentials proposed, and r²SCAN+rVV10, optB88-vdW and RPBE are single points on those structures. optB88-vdW is close kin to rev-vdW-DF2, so their agreement shows little, and RPBE has no dispersion, so it binds large fragments too weakly. A star marks what is adsorbed. Each fragment is alone in its cell on a clean face, where a film that grows is crowded and rough. Energies are electronic, with no zero-point energy unless they say so. The slab is Al110Zr30, with its lowest 80 atoms held, in a cell of 2.45 nm² by 25 Å, with a dipole correction. Its k-mesh is 2×2 shifted for structures and 2×2 shifted for energies, which are extrapolated from a Gaussian smearing of 0.2 eV. Each energy had a search for lower electronic states. rev-vdW-DF2's also tested for a magnet, and the other methods have spin only where it found one. Free molecules and solids were relaxed in rev-vdW-DF2 too, in cells and meshes of their own, and each method has one cutoff for them and the slab. Atoms count as bonded within 1.22 times the sum of their covalent radii plus 0.1 Å, and hollows of different stacking aren't told apart. Wavenumbers are with the slab held still, so by the reduced mass the stretch of a bond to one of its atoms is too low, by up to about half where that atom is much the lighter.", "search": "The learned potential PET-MAD relaxed 112 starts, which were made by docking it at random sites. It then tried 96 changes to the lowest. Another learned potential relaxed 144 more starts. DFT relaxed 4 of the proposed structures.", "known_errors": ["Against 9 binding energies of H, O and small molecules on Ru, Rh and Ir, derived from measurements, the mean absolute error was 0.33 eV (29% of the mean size) in rev-vdW-DF2, 0.49 (43%) in r²SCAN+rVV10, 0.33 (29%) in optB88-vdW and 0.29 (25%) in RPBE. In rev-vdW-DF2, all of them were too strong. RPBE's error is mostly that of NH₃ and two alkanes, which it binds too weakly or not at all. In rev-vdW-DF2, 7 differences between them of over 0.2 eV (0.61 on average) were 25% off, and 100% had the right sign. So rev-vdW-DF2 missed our pass mark (0.2 eV and 25%, with differences under 50% off and 85% right in sign). Trends between faces are barely tested. No measured case had a halogen, a precursor or a large ligand, or was on Mo or a compound.", "In all 26 whole reactions that were checked against tabulated enthalpies (of metal halides, carbonyls and RuO₄), all four methods put the way from the gaseous precursor to the film too far uphill, by a mean 1.6 to 1.9 eV a molecule (47% to 57% of the mean size). Their spread doesn't show this error, and how it's shared among the steps is unknown.", "A random 75 early fragments were searched again, about three times as hard and from another seed. In rev-vdW-DF2 that found a state over 0.1 eV lower (3% of a mean formation energy) in 6 of them, by at most 0.8 eV. The larger ones among them had had about 50 to 65 starts on PET-MAD, where later ones have 112."], "first_starts_that_became_something_else_on_PET-MAD": {"Al(N(CH3)2)2* + (MeCp)*": 3}, "adsorption_energy_eV": {"reaction": "Al(N(CH3)2)2(MeCp)(g) → Al(N(CH3)2)2(MeCp)*", "rev-vdW-DF2": -3.1, "r²SCAN+rVV10": -3.21, "optB88-vdW": -3.12, "RPBE": -1.01, "range": "2.20 eV, 84% of their mean size (0.11 eV without RPBE)", "signs": "agree"}, "formation_energy_eV": {"reaction": "Al(solid) + 10 CH4(g) + 2 NH3(g) → Al(N(CH3)2)2(MeCp)* + 13.5 H2(g)", "rev-vdW-DF2": 6.62, "r²SCAN+rVV10": 7.82, "optB88-vdW": 6.28, "RPBE": 10.63, "range": "4.35 eV, 56% of their mean size (1.54 eV without RPBE)", "signs": "agree"}, "desorption": {"about": "Whole, by detailed balance with an ideal gas, assuming that every collision sticks with no barrier, on 15 sites a nm². It may react sooner. The adsorbate's atoms vibrate harmonically on a rigid slab, with imaginary modes and those under 50 cm⁻¹ raised to that, which understates the entropy of what is loosely bound.", "°C": [200, 300, 400], "rev-vdW-DF2_zero_point_change_on_adsorbing_eV": 0.07, "free_energy_of_adsorption_at_10_Pa_eV": {"rev-vdW-DF2": [-1.36, -1.01, -0.67], "r²SCAN+rVV10": [-1.47, -1.12, -0.77], "optB88-vdW": [-1.38, -1.03, -0.68]}, "log10_rate_constant_per_s": {"rev-vdW-DF2": [-10.8, -5.2, -1.3], "r²SCAN+rVV10": [-11.9, -6.1, -2.1], "optB88-vdW": [-10.9, -5.3, -1.4], "range": [1.1, 0.9, 0.8]}, "unbound_at_this_structure_or_too_weakly_bound_for_a_rate_in": ["RPBE"]}, "in_rev-vdW-DF2": {"bonded": "Al to 2 Al and 1 Zr; N to 1 Al (×2)", "bonds_to_the_slab_Å": {"Al1–Al(s)": [2.78, 2.79], "Al1–Zr(s)": [2.99], "N19–Al(s)": [2.02], "N28–Al(s)": [2.04]}, "own_bonds_Å": {"C2–C6": 1.5, "C6–C7": 1.39, "Al1–C9": 2.13, "C7–C9": 1.46, "C9–C11": 1.46, "C6–C13": 1.44, "C11–C13": 1.39, "Al1–N19": 2.01, "C15–N19": 1.48, "N19–C20": 1.48, "Al1–N28": 2.0, "C24–N28": 1.48, "N28–C29": 1.48}, "bader_charge_e": -1.12, "bader_charges_e": {"Al1": 1.47, "C2": 0.02, "C6": -0.07, "C7": -0.09, "C9": -0.49, "C11": -0.13, "C13": -0.15, "C15": 0.29, "N19": -1.5, "C20": 0.3, "C24": 0.3, "N28": -1.49, "C29": 0.29}, "work_function_eV": {"clean": 4.21, "with_it": 3.67}, "d_band_centre_of_the_bonded_atoms_when_clean_eV": 1.24, "largest_move_of_a_slab_atom_Å": 0.22, "wavenumbers_cm-1": "51 55 74 80 91 103 117 122 159 164 178 182 195 203 213 232 235 249 269 306 326 346 359 367 385 397 427 440 514 538 580 614 625 724 738 807 831 864 887 894 917 960 987 1005 1013 1017 1022 1067 1068 1074 1086 1095 1128 1132 1195 1199 1211 1216 1280 1351 1360 1380 1384 1404 1410 1412 1415 1416 1420 1425 1429 1430 1438 1448 1455 1469 1522 2849 2855 2898 2903 2910 2915 2917 2948 2952 2961 2978 2988 2989 3007 3034 3059 3100 3140 3156", "poses_and_their_eV_above_it_on_the_structures_mesh": [["Al to 2 Al and 1 Zr; N to 1 Al (×2)", 0.0], ["Al to 2 Al and 1 Zr; N to 1 Al (×2)", 0.16], ["Al to 2 Al and 1 Zr; C to 1 Al (×2); N to 1 Al (×2)", 0.24], ["Al to 3 Al and 1 Zr; C to 1 Al (×2); N to 1 Al (×2)", 0.34]], "structure_Å": "Al1 0.00 0.00 1.50; C2 -3.79 -3.27 2.82; H3 -3.91 -3.92 3.70; H4 -4.56 -2.49 2.86; H5 -3.98 -3.89 1.93; C6 -2.42 -2.69 2.79; C7 -2.06 -1.39 3.12; H8 -2.76 -0.61 3.40; C9 -0.60 -1.25 3.12; H10 -0.12 -0.66 3.91; C11 -0.11 -2.60 2.84; H12 0.92 -2.93 2.90; C13 -1.20 -3.43 2.59; H14 -1.15 -4.50 2.39; C15 2.60 -0.99 2.27; H16 2.26 -1.85 1.68; H17 3.70 -0.93 2.15; H18 2.40 -1.17 3.34; N19 1.97 0.26 1.81; C20 2.59 1.35 2.60; H21 3.68 1.22 2.59; H22 2.39 2.33 2.14; H23 2.24 1.35 3.64; C24 -0.15 2.91 2.65; H25 0.80 3.25 2.21; H26 -0.82 3.78 2.65; H27 0.02 2.59 3.69; N28 -0.75 1.83 1.83; C29 -2.16 1.74 2.26; H30 -2.69 2.70 2.09; H31 -2.22 1.53 3.35; H32 -2.71 0.96 1.71; Zr(s) -0.37 -0.54 -1.42; Al(s) -0.54 2.17 -0.16; Al(s) 2.14 0.56 -0.18"}, "run_times": ["a search for a fragment's poses with the learned potential PET-MAD (172 atoms): 1,412 s on 16 vCPUs (Intel Xeon).", "relaxations with a learned potential, and not DFT (172 atoms): 38 s on one shared H100.", "rev-vdW-DF2 relaxation of a slab, 5 runs (140 to 172 atoms): 65 to 802 s each on 16 vCPUs (AMD EPYC, Intel Xeon).", "rev-vdW-DF2 single point on a slab, with a search for lower electronic states, 3 runs (140 to 172 atoms): 113 to 739 s each on 16 vCPUs (AMD EPYC, Intel Xeon).", "r²SCAN+rVV10 single point on a slab, with a search for lower electronic states, 2 runs (140 to 172 atoms): 155 to 300 s each on 16 vCPUs (AMD EPYC, Intel Xeon).", "optB88-vdW single point on a slab, with a search for lower electronic states, 2 runs (140 to 172 atoms): 55 to 70 s each on 16 vCPUs (AMD EPYC).", "RPBE single point on a slab, with a search for lower electronic states, 2 runs (140 to 172 atoms): 46 to 82 s each on 16 vCPUs (AMD EPYC, Intel Xeon).", "rev-vdW-DF2 force constants of an adsorbate by finite differences in the DFT code, 6 runs (172 atoms): 833 to 2,772 s each on 16 vCPUs (AMD EPYC, Intel Xeon)."]}